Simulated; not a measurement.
{"formula": "Sc7Mg2Co2", "space_group": "Imm2", "property": "a calculation that gave no result", "of": {"calculation": "magnetocrystalline anisotropy", "settings": {"functional": "r2SCAN", "self-consistent": false}}, "method": {"name": "magnetocrystalline anisotropy, for the crystal as relaxed in r²SCAN", "program": "dft"}, "notes": ["The remaining notes are on the crystal's structure and ground state.", "r²SCAN puts the magnetic metals Cr, Fe and Co too low in energy beside many of their compounds, so one that has been made can seem unstable, most of all where that element is among its competing phases.", "r²SCAN can give a metal moments that are too large, or that the real one lacks, and can choose the wrong order."], "structure": {"cell": {"a": 3.198, "b": 15.284, "c": 9.868}, "sites": [["Sc", "2a", 0, 0, 0], ["Sc", "4d", 0, 0.1792, 0.4698], ["Sc", "4d", 0, 0.3372, 0.6697], ["Sc", "4d", 0, 0.3503, 0.2812], ["Mg", "2a", 0, 0, 0.6287], ["Mg", "2b", 0, 0.5, 0.8493], ["Co", "4d", 0, 0.1856, 0.9734]], "relaxed_in": "r²SCAN", "starting_structure": "a calculated one from the Alexandria database"}, "ground_state": {"method": "r²SCAN", "program": "dft", "energy_above_hull_meV_per_atom": 121, "magnetic_order": "ferrimagnetic"}, "notes_on_the_results": {"notes": ["The anisotropy is not settled, since the spins' response to spin–orbit coupling comes out unstable. An unstable response may be the method's fault, or the calculated collinear order may be no minimum."]}, "run_times": {"this_calculation": ["r²SCAN single point with force-theorem magnetic anisotropy, stopped by an error, 3 runs (11 atoms, 192 k-points, spin-polarised): 96 s to 2.4 min each on 16 vCPUs (AMD EPYC), summing to 5.8 min."]}}